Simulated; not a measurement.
{"formula": "Nb2Rh3In2", "space_group": "R-3m", "property": "electric field gradients and quadrupole couplings", "method": {"name": "r²SCAN", "program": "dft", "known_error": "In our tests on 74 crystals, none a known magnet or with a U, 83 quadrupole couplings lay typically 10% from the measured ones, but small ones can be far off, and in four salts with nearly degenerate d orbitals Fe's Mössbauer splittings were mostly 1.6 to 3 times too large."}, "notes": ["The gradients are for atoms at rest. Vzz is the tensor's principal value of largest size. A coupling is the size of eQVzz/h, for the isotope's tabulated quadrupole moment Q (Stone, IAEA, INDC(NDS)-0833, 2021). A site's number counts its element's sites in the structure's order.", "Spin–orbit coupling is left out, which can move the gradients at and beside In. In our tests it moved some heavy elements' by next to nothing, and Bi's in Bi₂Se₃ by over half.", "The gradients are those of the magnetic state, whose order, uneven filling of the orbitals or slight distortion can give a site a gradient or an asymmetry that the structure's symmetry forbids. Where it makes a site's atoms differ, the largest is given. An NQR line leaves out the hyperfine field of that order, which would split it.", "The remaining notes are on the crystal's structure and ground state.", "r²SCAN can give a metal moments that are too large, or that the real one lacks, and can choose the wrong order."], "caution": "Some of these results are doubtful; see the notes after them.", "values": {"sites": {"Nb": {"Vzz_1e21_V_per_m2": 11.4, "asymmetry": 0.0, "isotope": "93Nb", "quadrupole_coupling_size_MHz": 87.8, "highest_NQR_line_MHz": 14.6}, "Rh1": {"Vzz_1e21_V_per_m2": 0.92, "asymmetry": 0.0}, "Rh2": {"Vzz_1e21_V_per_m2": 1.13, "asymmetry": 0.0}, "In": {"Vzz_1e21_V_per_m2": -4.12, "asymmetry": 0.0, "Vzz_axis": "along c (towards a neighbouring Rh)", "isotope": "115In", "quadrupole_coupling_size_MHz": 77.0, "highest_NQR_line_MHz": 12.8}}}, "structure": {"cell": {"a": 4.468, "c": 21.916}, "sites": [["Nb", "6c", 0, 0, 0.3812], ["Rh", "3a", 0, 0, 0], ["Rh", "6c", 0, 0, 0.2625], ["In", "6c", 0, 0, 0.13]], "relaxed_in": "r²SCAN", "starting_structure": "a calculated one from the Alexandria database"}, "ground_state": {"method": "r²SCAN", "program": "dft", "energy_above_hull_meV_per_atom": 76, "magnetic_order": "ferromagnetic"}, "notes_on_the_results": {"notes": ["By Löwdin's projections, In's p orbital along the axis of Vzz holds 0.80 electrons, and the two across it 0.74 each on average. These counts move charge from anions to cations, so they compare only between sites with like neighbours, and to about 0.03 electron. In our tests an imbalance of under 0.2 electron followed the gradient poorly.", "At Nb, Rh1 and Rh2, a coarser mesh of k-points may change the gradient by up to a quarter, or by 0.04 × 10²¹ V/m² where it is small.", "The remaining notes are on the crystal's structure and ground state.", "The ground state leaves out spin–orbit coupling, which is strong on Rh, and can change or remove the moments, and with them the order and any gap."]}, "run_times": {"this_property": ["r²SCAN single point with electric field gradients, 2 runs (7 atoms, spin-polarised): 45 s (1,372 k-points) and 1.7 min (2,916 k-points) on 16 vCPUs (Intel Xeon).", "r²SCAN single point (7 atoms, 1,600 k-points, spin-polarised): 38 s on 16 vCPUs (Intel Xeon).", "Together these used 49 vCPU-minutes."]}}